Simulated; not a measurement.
{"formula": "SnB2S4", "space_group": "Cccm", "property": "band gap under pressure", "method": {"name": "r²SCAN, from cells of slightly less and more volume with the shape and atoms relaxed, at 0 K", "program": "dft", "known_error": "In our tests of r²SCAN on nine mostly stiff crystals without moments, the gap's dE/d ln V was on average 1.0 eV from the measured one and its dE/dP 7 meV per GPa, though a soft crystal's error per GPa can be many times that."}, "notes": ["The slopes leave out spin–orbit coupling, which can change them.", "The remaining notes are on the crystal's structure and ground state.", "The gap in r²SCAN is typically 20 to 30% too narrow, by our tests."], "caution": "Some of these results are doubtful; see the notes after them.", "structure": {"cell": {"a": 5.167, "b": 10.068, "c": 10.076}, "sites": [["Sn", "4a", 0, 0, 0.25], ["B", "8l", 0.0004, 0.2542, 0], ["S", "8k", 0.25, 0.25, 0.1428], ["S", "8l", 0.2439, 0.8923, 0]], "relaxed_in": "r²SCAN", "starting_structure": "a calculated one, made by putting other elements into a structure from the Materials Project or the Crystallography Open Database and relaxing it with the learned potential PET-OMat"}, "values": {"gap_slope_with_pressure_meV_per_GPa": null, "gap_slope_with_log_volume_eV": null, "least_direct_gap_slope_with_log_volume_eV": -0.03, "hydrostatic_bulk_modulus_GPa": 49.5}, "ground_state": {"method": "r²SCAN", "program": "dft", "energy_above_hull_meV_per_atom": 47, "band_gap_eV": 1.89, "band_gap_with_spin_orbit_eV": 1.85, "magnetic_order": "none"}, "notes_on_the_results": {"notes": ["With 2% less and more volume (steps of 0.02 in ln V), and the shape and atoms relaxed, the pressure changes by +1.03 and −0.94 GPa, which is a bulk modulus of 49.5 GPa. Each 1% of volume changes a by 0.17%, b by 0.41% and c by 0.42%.", "The r²SCAN gap changes by −17 meV when squeezed and by +7 meV when stretched. Those make no single slope. The squeezed side alone gives a dE/d ln V of 0.84 eV and the stretched side 0.34, and neither counts as a result.", "The least direct gap changes by −1 meV when squeezed and by −2 meV when stretched, so its dE/d ln V is −0.03 eV and its dE/dP is 0.6 meV per GPa. The two sides differ, so that slope is rough.", "Its elastic constants didn't settle whether the structure is mechanically stable, and these results are for it with its symmetry kept.", "A slope of under 1 eV in the volume is within the method's error, so even its sign is unsure.", "The remaining notes are on the crystal's structure and ground state.", "Another structure of this formula, one built by analogy with a form of SrB₂S₄, in space group P2_1/c, lies 27 meV per atom below the crystal."]}, "run_times": {"this_property": ["r²SCAN relaxation in a fixed cell, 6 runs (14 atoms, 144 k-points): from 7 s (1 step) to 18 s (4 steps) on 16 vCPUs (AMD EPYC), summing to 67 s.", "r²SCAN single point with band energies, 3 runs (14 atoms, 48 k-points): from 11 s (bands at 36 k-points) to 14 s (bands at 35 k-points) on 4 vCPUs (AMD EPYC), summing to 39 s.", "Together these used 20 vCPU-minutes."]}}